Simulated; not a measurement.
{"formula": "Cs2Sb", "space_group": "Pnma", "property": "Bader charges", "method": {"name": "r²SCAN+rVV10, with Bader's analysis of the density", "program": "our DFT code", "known_error": "In our tests on over 100 crystals, our DFT code's and VASP's mean charges of an element differed by 0.01 e in the median, and by about 0.3 e at most, in perchlorates, where our DFT code's match a calculation with all the electrons."}, "notes": ["A Bader charge is not an oxidation state: in a salt it's usually smaller, and in an alloy it also counts how the atoms share the space.", "Our own script averages the atoms' charges, and gives any maximum of the density on a bond between two like atoms of a non-metal or metalloid to those atoms.", "The values leave out spin–orbit coupling.", "The remaining notes are on the crystal's structure and ground state.", "Without spin–orbit coupling, a narrow gap in r²SCAN+rVV10 of a compound of Sb, Te, Hg or Tl can be too wide as well as too narrow."], "caution": "The crystal's structure or ground state is in some doubt; see the notes after the results.", "values": {"mean_charges_e": {"Cs": 0.65, "Sb": -1.3}, "mean_basin_volumes_Å3": {"Cs": 41.4, "Sb": 58.4}}, "structure": {"cell": {"a": 16.051, "b": 6.346, "c": 11.129}, "sites": [["Cs", "4c", 0.0048, 0.25, 0.1727], ["Cs", "4c", 0.207, 0.25, 0.9123], ["Cs", "4c", 0.255, 0.25, 0.245], ["Cs", "4c", 0.4416, 0.25, 0.918], ["Sb", "4c", 0.1665, 0.25, 0.569], ["Sb", "4c", 0.347, 0.25, 0.5959]], "relaxed_in": "r²SCAN+rVV10", "starting_structure": "a measured one from the Crystallography Open Database"}, "ground_state": {"method": "r²SCAN+rVV10", "program": "our DFT code", "energy_above_hull_meV_per_atom": 0, "magnetic_order": "none"}, "notes_on_the_results": {"notes": ["The remaining notes are on the crystal's structure and ground state.", "Learned potentials relaxed some other structures of this formula and put them higher, and DFT didn't calculate them, so one may still be lower."]}, "run_times": {"this_property": ["Our DFT code, r²SCAN+rVV10 single point with Bader charges (24 atoms, 36 k-points): 29 s on 16 vCPUs (AMD EPYC)."]}}